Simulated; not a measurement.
{"formula": "Gd5Y11O24", "space_group": "P1", "property": "electronic permittivity and Born charges", "method": {"name": "HSE06 perturbation theory, with the ions held, on the structure from r²SCAN, in its magnetic order", "program": "dft", "known_error": "In our tests of HSE06 on 15 magnetic insulators, beside four in which it gave no value or didn't finish, the electronic permittivity was typically 6% from the measured one, and no crystal's mean error was much over 10%, except in two compounds of Eu, whose values were 20 and 51% too high."}, "notes": ["The indices and the reflectance, at normal incidence, hold well below the gap and above the vibrations, and the polarisability is by Clausius and Mossotti's relation. A single permittivity is a mean over directions, and the single index and the reflectance follow from the mean electronic permittivity. The principal indices are listed lowest first, and the birefringence is their spread.", "Tensors have x along a and y in the plane of a and b, and a Born tensor is that of the atom at its site's listed position, with a row for each direction of the field. An element's sites are numbered in the structure's order.", "The structure's stability wasn't tested in HSE06.", "The remaining notes are on the crystal's structure and ground state.", "The gap in r²SCAN is typically 20 to 30% too narrow, by our tests.", "r²SCAN can choose the wrong magnetic order, or give one to a crystal that really has none."], "caution": "The crystal's structure or ground state is in some doubt; see the notes after the results.", "structure": {"cell": {"a": 9.228, "b": 9.244, "c": 9.245, "alpha": 109.54, "beta": 109.39, "gamma": 109.44}, "sites": [["Gd", "1a", 0, 0, 0], ["Gd", "1a", 0.0315, 0.749, 0.2183], ["Gd", "1a", 0.3143, 0.7803, 0.0315], ["Gd", "1a", 0.7489, 0.2802, 0.9668], ["Gd", "1a", 0.8125, 0.7807, 0.5308], ["Y", "1a", 0.0319, 0.2493, 0.716], ["Y", "1a", 0.065, 0.5633, 0.5007], ["Y", "1a", 0.2503, 0.2829, 0.4686], ["Y", "1a", 0.2818, 0.0312, 0.7486], ["Y", "1a", 0.283, 0.5313, 0.2512], ["Y", "1a", 0.4971, 0.4965, 0.9981], ["Y", "1a", 0.5307, 0.8125, 0.7818], ["Y", "1a", 0.5318, 0.3134, 0.2823], ["Y", "1a", 0.5645, 0.0647, 0.4996], ["Y", "1a", 0.7793, 0.5295, 0.7479], ["Y", "1a", 0.782, 0.032, 0.2505], ["O", "1a", 0.011, 0.3024, 0.4891], ["O", "1a", 0.0134, 0.488, 0.2212], ["O", "1a", 0.0224, 0.0033, 0.2646], ["O", "1a", 0.0449, 0.8022, 0.4822], ["O", "1a", 0.0487, 0.7673, 0.9748], ["O", "1a", 0.055, 0.0452, 0.7913], ["O", "1a", 0.2385, 0.4962, 0.9794], ["O", "1a", 0.2532, 0.2635, 0.2114], ["O", "1a", 0.2717, 0.7927, 0.7793], ["O", "1a", 0.2926, 0.2701, 0.7174], ["O", "1a", 0.3157, 0.8015, 0.2938], ["O", "1a", 0.3243, 0.5628, 0.5211], ["O", "1a", 0.5089, 0.0179, 0.7049], ["O", "1a", 0.5105, 0.2914, 0.5208], ["O", "1a", 0.5167, 0.2577, 0.0189], ["O", "1a", 0.5449, 0.0649, 0.2408], ["O", "1a", 0.5501, 0.5704, 0.2779], ["O", "1a", 0.5549, 0.7594, 0.0105], ["O", "1a", 0.7365, 0.7567, 0.7376], ["O", "1a", 0.7474, 0.5405, 0.9865], ["O", "1a", 0.7709, 0.9916, 0.4775], ["O", "1a", 0.7888, 0.0697, 0.0213], ["O", "1a", 0.8123, 0.5172, 0.5094], ["O", "1a", 0.8236, 0.3031, 0.7574]], "relaxed_in": "r²SCAN", "starting_structure": "a guess, made by putting other elements into another crystal's structure, and relaxing or resizing it with learned potentials"}, "values": {"electronic_permittivity": 3.61, "refractive_index": 1.9, "principal_refractive_indices": [1.899, 1.9, 1.9], "birefringence": 0.001, "reflectance_below_the_gap": 0.096, "electronic_polarisability_Å3_per_formula_unit": 67.5, "electronic_permittivity_tensor": [[3.61, 0, 0], [0, 3.61, 0], [0, 0, 3.61]], "born_charges_e": [{"site": "Gd1", "mean": 3.69, "tensor": [[3.44, 0.05, -0.17], [0.05, 3.51, 0.1], [-0.11, 0.07, 4.13]]}, {"site": "Gd2", "mean": 3.69, "tensor": [[3.43, -0.16, -0.02], [-0.12, 3.91, -0.32], [-0.02, -0.36, 3.75]]}, {"site": "Gd3", "mean": 3.68, "tensor": [[3.97, 0.26, -0.19], [0.28, 3.54, -0.23], [-0.17, -0.2, 3.54]]}, {"site": "Gd4", "mean": 3.68, "tensor": [[3.41, 0.08, 0.15], [0.07, 4.09, 0.26], [0.13, 0.23, 3.55]]}, {"site": "Gd5", "mean": 3.68, "tensor": [[3.44, 0.11, 0.14], [0.08, 4.03, 0.24], [0.1, 0.21, 3.58]]}, {"site": "Y1", "mean": 3.61, "tensor": [[3.83, 0.03, 0.28], [0, 3.35, 0.1], [0.3, 0.1, 3.66]]}, {"site": "Y2", "mean": 3.61, "tensor": [[3.82, -0.27, -0.1], [-0.27, 3.65, 0.06], [-0.14, 0.1, 3.35]]}, {"site": "Y3", "mean": 3.6, "tensor": [[3.81, 0.22, -0.18], [0.26, 3.49, -0.18], [-0.15, -0.17, 3.51]]}, {"site": "Y4", "mean": 3.75, "tensor": [[4.04, -0.22, 0.36], [-0.14, 3.87, 0.53], [0.4, 0.5, 3.33]]}, {"site": "Y5", "mean": 3.75, "tensor": [[4.05, -0.18, -0.38], [-0.25, 3.9, -0.49], [-0.3, -0.51, 3.28]]}, {"site": "Y6", "mean": 3.6, "tensor": [[3.86, -0.29, -0.11], [-0.28, 3.62, 0.09], [-0.15, 0.11, 3.33]]}, {"site": "Y7", "mean": 3.61, "tensor": [[3.88, 0.05, 0.28], [0.03, 3.32, 0.09], [0.28, 0.13, 3.64]]}, {"site": "Y8", "mean": 3.61, "tensor": [[3.37, -0.16, 0.01], [-0.13, 3.81, -0.29], [0.02, -0.3, 3.65]]}, {"site": "Y9", "mean": 3.6, "tensor": [[3.36, 0.07, -0.14], [0.03, 3.4, 0.12], [-0.11, 0.09, 4.06]]}, {"site": "Y10", "mean": 3.74, "tensor": [[2.83, 0.01, 0.02], [0, 4.2, -0.05], [0.01, 0.04, 4.18]]}, {"site": "Y11", "mean": 3.75, "tensor": [[4.05, 0.42, 0.03], [0.41, 3.02, -0.04], [-0.07, -0.05, 4.17]]}, {"site": "O1", "mean": -2.43, "tensor": [[-2.18, -0.01, -0.02], [-0.1, -2.84, 0.03], [-0.01, -0.01, -2.27]]}, {"site": "O2", "mean": -2.46, "tensor": [[-2.41, 0, -0.28], [-0.04, -2.23, -0.11], [-0.26, -0.01, -2.74]]}, {"site": "O3", "mean": -2.46, "tensor": [[-2.4, 0.25, 0.14], [0.25, -2.68, -0.23], [0.1, -0.14, -2.29]]}, {"site": "O4", "mean": -2.47, "tensor": [[-2.47, -0.08, 0.26], [-0.13, -2.18, 0.09], [0.34, 0.03, -2.76]]}, {"site": "O5", "mean": -2.47, "tensor": [[-2.79, 0.22, -0.23], [0.13, -2.31, 0.03], [-0.18, 0.03, -2.31]]}, {"site": "O6", "mean": -2.46, "tensor": [[-2.4, -0.23, 0.15], [-0.21, -2.56, 0.22], [0.17, 0.31, -2.41]]}, {"site": "O7", "mean": -2.43, "tensor": [[-2.18, 0, 0.03], [0.05, -2.47, -0.24], [0.09, -0.28, -2.66]]}, {"site": "O8", "mean": -2.45, "tensor": [[-2.4, -0.18, -0.17], [-0.22, -2.57, -0.24], [-0.26, -0.29, -2.37]]}, {"site": "O9", "mean": -2.45, "tensor": [[-2.18, 0.02, 0.01], [0.05, -2.41, 0.31], [-0.07, 0.26, -2.74]]}, {"site": "O10", "mean": -2.42, "tensor": [[-2.18, 0.03, 0], [0.07, -2.39, 0.25], [-0.08, 0.22, -2.7]]}, {"site": "O11", "mean": -2.45, "tensor": [[-2.46, -0.19, -0.13], [-0.22, -2.52, -0.15], [-0.22, -0.22, -2.37]]}, {"site": "O12", "mean": -2.43, "tensor": [[-2.18, -0.02, 0.01], [0.03, -2.41, -0.23], [0.09, -0.27, -2.69]]}, {"site": "O13", "mean": -2.44, "tensor": [[-2.39, -0.22, 0.1], [-0.19, -2.52, 0.15], [0.14, 0.25, -2.39]]}, {"site": "O14", "mean": -2.42, "tensor": [[-2.7, 0.18, -0.24], [0.1, -2.26, -0.02], [-0.19, 0, -2.31]]}, {"site": "O15", "mean": -2.43, "tensor": [[-2.45, -0.06, 0.22], [-0.12, -2.19, 0.04], [0.29, -0.01, -2.66]]}, {"site": "O16", "mean": -2.44, "tensor": [[-2.4, 0.2, 0.1], [0.22, -2.63, -0.29], [0.06, -0.19, -2.28]]}, {"site": "O17", "mean": -2.45, "tensor": [[-2.42, -0.03, -0.28], [-0.06, -2.16, -0.11], [-0.28, -0.03, -2.76]]}, {"site": "O18", "mean": -2.43, "tensor": [[-2.28, -0.01, -0.01], [-0.1, -2.8, 0.04], [-0.01, -0.01, -2.22]]}, {"site": "O19", "mean": -2.45, "tensor": [[-2.73, 0.08, 0.29], [0.07, -2.3, -0.01], [0.19, 0, -2.33]]}, {"site": "O20", "mean": -2.45, "tensor": [[-2.72, -0.28, -0.07], [-0.18, -2.36, -0.02], [-0.02, -0.01, -2.28]]}, {"site": "O21", "mean": -2.45, "tensor": [[-2.4, 0.24, -0.07], [0.33, -2.64, 0.25], [-0.06, 0.19, -2.3]]}, {"site": "O22", "mean": -2.47, "tensor": [[-2.48, 0.25, -0.07], [0.35, -2.64, 0.25], [-0.06, 0.19, -2.28]]}, {"site": "O23", "mean": -2.43, "tensor": [[-2.7, -0.27, -0.05], [-0.18, -2.34, 0.01], [0.01, 0.02, -2.27]]}, {"site": "O24", "mean": -2.43, "tensor": [[-2.71, 0.09, 0.3], [0.1, -2.3, 0], [0.19, 0.01, -2.29]]}]}, "ground_state": {"method": "r²SCAN", "program": "dft", "energy_above_hull_meV_per_atom": 1, "magnetic_order": "ferrimagnetic", "kind_of_order_is_decided_in_this_method": false}, "notes_on_the_results": {"notes": ["The remaining notes are on the crystal's structure and ground state.", "The magnetic order is undecided, since the lowest states are too close to rank with confidence.", "The gap depends on the order: in r²SCAN and on the same k-points, another state, with opposed spins and no net moment, has a gap that is 0.05 eV wider."]}, "run_times": {"this_property": ["HSE06 single point (40 atoms, 8 k-points, spin-polarised): 90 s on 16 vCPUs (AMD EPYC).", "HSE06 DFPT permittivity and Born charges with their ground state (40 atoms, 8 k-points, further k-points of its own for the field's response, spin-polarised): 16 min on 32 vCPUs (AMD EPYC).", "Together these used 8.9 vCPU-hours."]}}